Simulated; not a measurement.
{"formula": "Hf2ZrPt4Sb4", "space_group": "I-42m", "property": "point defect", "of": {"defect": "Zr vacancy"}, "method": {"name": "HSE06 supercell at one k-point, with the atoms held where r²SCAN left them after a search in PBEsol, and corrected for its size", "program": "VASP 6.6.1, with our DFT code for the band gap and the permittivities, and pydefect 0.10.1 for the correction"}, "notes": ["Charges from +4 to −4 were calculated, in a supercell of 55 atoms whose images lie 11.8 Å apart. There, at one mean-value k-point, away from Γ, VASP relaxed 23 defect structures with PBEsol, and then, with r²SCAN, the best at each charge that the defect held. A relaxation stops, often at its first step in the second functional, once it is predicted to gain under 4 meV more in the first or 8 meV in the second, and that gain is counted. One that runs out of steps may have up to 50 meV left. The size correction (after Kumagai and Oba) uses a static permittivity of 17.8 to 18.4 by axis.", "Each charge's spin was chosen at a k-point that splits degenerate levels, and in PBEsol unless another came close there, so a higher one may be the true one.", "The remaining notes are on the crystal's structure and ground state.", "The gap in r²SCAN is typically 20 to 30% too narrow, by our tests.", "With spin–orbit coupling a gap in r²SCAN is usually too narrow, so it needn't be nearer the real one than the gap without."], "caution": "Some of these results are doubtful; see the notes after them.", "values": {"host_band_gap_eV": 1.47, "stable_charges": null, "transition_levels": [{"charges": "0/-1", "above_valence_band_eV": null, "below_conduction_band_eV": null}, {"charges": "-1/-2", "above_valence_band_eV": null, "below_conduction_band_eV": null}, {"charges": "-2/-3", "above_valence_band_eV": null, "below_conduction_band_eV": null}, {"charges": "-3/-4", "above_valence_band_eV": null, "below_conduction_band_eV": null}]}, "structure": {"cell": {"a": 6.371, "c": 12.482}, "sites": [["Hf", "4d", 0, 0.5, 0.25], ["Zr", "2a", 0, 0, 0], ["Pt", "8i", 0.2358, 0.2358, 0.1321], ["Sb", "4c", 0, 0.5, 0], ["Sb", "4e", 0, 0, 0.2662]], "relaxed_in": "r²SCAN", "starting_structure": "a calculated one from the Open Quantum Materials Database"}, "ground_state": {"method": "r²SCAN", "program": "our DFT code", "energy_above_hull_meV_per_atom": 0, "magnetic_order": "none"}, "notes_on_the_results": {"notes": ["VASP then ran HSE06 on nine of the defect's structures and on the perfect cell, with the atoms held. Those are the states that were stable in r²SCAN or might become so, and the hybrid hasn't tested any other charge. The valence-band top is the perfect cell's highest level, moved by r²SCAN's step from its k-point to the true top, and the gap of 1.5 eV is HSE06's by our DFT code. These values leave out spin–orbit coupling, which narrows the ground state's gap by 0.15 eV.", "A carrier is widely spread in the hybrid. In so small a cell its exchange with itself and the size correction then make its level too deep, so that isn't settled. In our tests such acceptors came out 0.15 to 0.35 eV deeper than measured.", "A charge of +2 isn't counted, since its last carriers are probably the band's own, which only so small a cell holds near the defect.", "As the Fermi level rises through the gap, the defect's charge seems to go from +2 to 0, then −1, then −2, then −3, then −4. (+2/0) isn't settled, and came out 0.11 eV above the valence-band top and 1.36 eV below the conduction-band bottom. It takes more than one electron at once, but there the charge +1 lies 0.04 eV higher, so near that a negative U isn't shown. (0/−1) isn't settled, and came out 0.46 eV above the valence-band top and 1.00 eV below the conduction-band bottom. (−1/−2) isn't settled, and came out 0.57 eV above the valence-band top and 0.89 eV below the conduction-band bottom. (−2/−3) isn't settled, and came out 0.77 eV above the valence-band top and 0.69 eV below the conduction-band bottom. (−3/−4) isn't settled, and came out 0.87 eV above the valence-band top and 0.59 eV below the conduction-band bottom.", "Counting from the valence-band top, the study from r²SCAN's energies, in the same gap, has (0/−1) at 0.34 eV; (−1/−2) at 0.46 eV; (−2/−3) at 0.65 eV; (−3/−4) at 0.77 eV. Not all of that study's levels are settled.", "At a charge of 0, its 4 nearest Pt (at first 2.69 Å away) move about 0.05 Å outwards, and its 4 nearest Sb (at first 3.19 Å away) move about 0.05 Å inwards. At a charge of −1, with one unpaired electron and 32% of the atoms' spin on three Pt, its 4 nearest Pt (at first 2.69 Å away) move about 0.05 Å outwards, and its 4 nearest Sb (at first 3.19 Å away) move about 0.1 Å inwards. At a charge of −2, with two unpaired electrons and 35% of the atoms' spin on four Pt and one Hf, its 4 nearest Pt (at first 2.69 Å away) move about 0.1 Å outwards, and its 4 nearest Sb (at first 3.19 Å away) move about 0.1 Å inwards. At a charge of +2, with two unpaired electrons, its 4 nearest Pt (at first 2.69 Å away) move by under 0.05 Å on average, and its 4 nearest Sb (at first 3.19 Å away) move about 0.05 Å inwards. At a charge of −3, with one unpaired electron, its 4 nearest Pt (at first 2.69 Å away) move about 0.1 Å outwards, and its 4 nearest Sb (at first 3.19 Å away) move about 0.1 Å inwards.", "At a charge of +2, 0, −1, −2 and −3 a carrier has a wide orbital, which in so small a cell gains up to 0.10 eV too much by exchange with itself, so it may be bound that much less.", "This method has missed carriers that trap themselves on low-spin Co in its oxides, so it may miss one on Pt here, and a level near a band edge may in truth be deeper. That near the valence-band top, and at so high a charge, (+2/0) may not lie in the gap at all, given the error of the correction for the cell's size.", "In r²SCAN another spin lay about as low at a charge of 0 and −1. The hybrid wasn't run with that spin, so such a charge may be more stable than it seems here."], "on_the_method": {"known_error": "This sort of defect wasn't checked systematically, but donors' levels deeper than 0.1 eV were 0.3 eV from measured ones on average, and anion vacancies' 0.5 eV."}}, "run_times": {"this_property": ["Our DFT code, r²SCAN single point (11 atoms, 36 k-points): 18 s on 4 vCPUs (Intel Xeon).", "Our DFT code, HSE06 single point with band energies (11 atoms, 75 k-points, bands at 5 k-points): 4.5 min on 16 vCPUs (Intel Xeon).", "Our DFT code, r²SCAN single point with band energies (11 atoms, 75 k-points, bands at 4 k-points): 11 s on 4 vCPUs (Intel Xeon).", "Our DFT code, r²SCAN DFPT Γ-point phonons, permittivity and Born charges with their ground state (11 atoms, 75 k-points, further k-points of its own for the field's response): 86 s on 16 vCPUs (AMD EPYC).", "pydefect, finite-size charge corrections, 38 runs: 1 to 3 s each on 4 vCPUs (AMD EPYC), summing to 80 s.", "Its runs, timed or not, include those on the perfect crystal, and the semilocal search for the defect's structures."]}}